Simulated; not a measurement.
{"fragment": "H2", "formula": "H2", "covered_by": "N*, 16 in the cell, or 13.8 a nm²", "face": "Al₃Sc(111)", "about": "Part of a network of reactions for the thermal atomic layer deposition of Al3Sc on itself. The slab was cut from the crystal at rev-vdW-DF2's lattice (a = 4.094 Å), and is 7.3 Å thick, with its lowest 50% of atoms held and Al and Sc outermost. In rev-vdW-DF2 it had the lowest surface energy of 9 endings of 5 low-index faces that aren't polar, each in its smallest cell, at chemical potentials midway between those of the film's equilibria with its two neighbouring solids. In rev-vdW-DF2's tests of this slab with Cl, CO and an adatom, a finer k-mesh than the energies' moved an energy of adsorption by up to 0.03 eV (2.3%), a wider cell (where the site was the same) by 0.04 eV (2.8%), and more held layers by 0.11 eV (7.6%), where the percentages are of those energies' mean size.", "method": "Plane-wave PAW DFT in our DFT code. rev-vdW-DF2 made the structures and vibrations, from starts that learned potentials proposed, and r²SCAN+rVV10, optB88-vdW and RPBE are single points on those structures. optB88-vdW is close kin to rev-vdW-DF2, so their agreement shows little. RPBE has no dispersion, so it binds large fragments too weakly, to the slab and to each other. A star marks what is adsorbed. Energies are electronic, with no zero-point energy unless they say so. PET-MAD ran with D3 dispersion. The slab is Al48Sc16, with its lowest 32 atoms held, in a cell of 1.16 nm² by 22.5 Å, with a dipole correction. Its k-mesh is 2×2 shifted for structures and 3×3 shifted for energies, which are extrapolated from a Gaussian smearing of 0.2 eV. Each energy had a search for lower electronic states. rev-vdW-DF2's also tested for a magnet, and the other methods have spin only where it found one. In a bond or a structure the slab's atoms are marked (s) and the layer's (l), and z is from the slab's highest atom under the layer alone. Atoms count as bonded within 1.22 times the sum of their covalent radii plus 0.1 Å, and hollows of different stacking aren't told apart. Wavenumbers are with the slab held still, so by the reduced mass the stretch of a bond to one of its atoms is too low, by up to about half where that atom is much the lighter. The layer is held still too, so the stretch of a heavy atom's bond to one of its light atoms can be several times too low. The layer's copies are spectators, and whatever the equation names is added to them. Every structure has that same count, which stay whole on the slab but are arranged anew, and its energy is taken against the layer alone, as its own search arranged it, which needn't be the lowest way. What is added can squeeze the spectators into the rest of a small cell, which can cost more than on a wide face at this coverage. Only a metal atom that is added, bare or in a complex, may bond to spectators, and not if one of its ligands is their like. Any other bond to one counts as another species, and so as another step. Whether such a layer would form, or last at a process's temperature, isn't tested here.", "the_layer_alone_in_rev-vdW-DF2": {"copies_by_their_bonds": {"N to 2 Al and 1 Sc": 8, "N to 3 Al and 2 Sc": 4, "N to 3 Al and 1 Sc": 4}, "copies_under_a_slab_atom": 8, "it_rebuilds_the_face": "It moves atoms of the slab by up to about 1.2 Å."}, "known_errors": ["Against 9 binding energies of H, O and small molecules on Ru, Rh and Ir, derived from measurements, the mean absolute error was 0.33 eV (29% of the mean size) in rev-vdW-DF2, 0.49 (43%) in r²SCAN+rVV10, 0.33 (29%) in optB88-vdW and 0.29 (25%) in RPBE. In rev-vdW-DF2, all of them were too strong. RPBE's error is mostly that of NH₃ and two alkanes, which it binds too weakly or not at all. In rev-vdW-DF2, 7 differences between them of over 0.2 eV (0.61 on average) were 25% off, and 100% had the right sign. So rev-vdW-DF2 missed our pass mark (0.2 eV and 25%, with differences under 50% off and 85% right in sign). Trends between faces are barely tested. No measured case had a halogen, a precursor or a large ligand, or was on Mo or a compound.", "That check is of clean faces. Among spectators only two values were checked, water's binding among O on Ru and CO's barrier to burning among O on Rh (with 0.44 of a layer, against the measured 0.5), and the mean absolute error was 0.18 eV (20% of the mean size) in rev-vdW-DF2, 0.33 (37%) in r²SCAN+rVV10, 0.18 (21%) in optB88-vdW and 0.27 (30%) in RPBE. These are too few for a pass.", "A lower arrangement may exist. A fragment that is no step's reactant has seldom had such a start.", "Of 161 random states and tops on covered faces, a search twice as long from another seed found one lower by over 0.1 eV for 29 (18%), by 1.12 eV at most, and only a higher one for 25. It found one for 1 of the 2 that had none.", "In 14 random cases with no spin in the narrower cells, VASP's r²SCAN+rVV10 gave the saddles' heights over their two ends within 0.008 eV of this program's on average (1.0% of their mean size), and 0.04 eV at worst."], "search": "The learned potential PET-MAD relaxed 56 starts, and then 32 changes to the lowest. The starts brought the free molecule down onto the layer or into a hole in it, or took its poses from the clean face, so a lower form may lie behind a barrier. Some were set aside, as one of the slab's atoms left its site (3 starts); two spectators came within bonding distance (3 starts). Another learned potential relaxed the lowest again. DFT relaxed 3 of the proposed structures.", "reaction": "H2(g) → H2*", "its_energy_eV": {"covered": {"rev-vdW-DF2": -0.08, "r²SCAN+rVV10": -0.08, "optB88-vdW": -0.1, "RPBE": 0.02, "range": "0.12 eV, of values near zero (0.02 eV without RPBE)", "signs": "too near zero to tell"}, "clean": {"rev-vdW-DF2": -0.28, "r²SCAN+rVV10": -0.3, "optB88-vdW": -0.27, "RPBE": -0.09}}, "rise_from_the_clean_face_eV": {"rev-vdW-DF2": 0.2, "r²SCAN+rVV10": 0.22, "optB88-vdW": 0.17, "RPBE": 0.1, "range": "0.12 eV, 70% of their mean size (0.05 eV without RPBE)", "signs": "agree"}, "in_rev-vdW-DF2": {"bonded": "it lies clear of the slab", "bonded_on_the_clean_face": "H to 1 Sc (×2)", "bonds_to_the_slab_Å": "none, and the nearest contact is 3.48 Å", "own_bonds_Å": {"H1–H2": 0.75}, "bader_charge_e": "not given, as its basins were doubtful", "work_function_eV": {"the_layer_alone": 4.28, "with_it": 4.26}, "wavenumbers_cm-1": "94 131 141 187 271 4257", "to_the_nearest_spectators_Å": ["H1–N(l) 3.29", "H2–N(l) 3.46", "H1–N(l) 3.52"], "structure_Å": "H1 0.00 0.00 2.40; H2 0.59 -0.47 2.46; N(l) -1.64 2.19 0.58; N(l) 1.39 -2.80 0.03; N(l) -0.07 -0.21 -1.11"}, "notes": ["H2* is bound differently on the clean face (H to 1 Sc (×2)), so the two faces' values are of unlike states."], "doubts": ["Some of these results are doubtful; see the notes after them."], "notes_on_the_results": {"doubts": ["H2*, with the layer, moves an atom of the slab by about 1.65 Å, so it doesn't simply lie on the face as that was cut.", "The layer itself may not last. In rev-vdW-DF2 a structure of it in which one of the slab's atoms left its site lay 0.34 eV lower, and was set aside."]}, "run_times": ["a search for a fragment's layers with the learned potential PET-MAD (84 atoms): 2,096 s on 16 vCPUs (AMD EPYC).", "anneals by molecular dynamics, and relaxations with a learned potential, and not DFT (80 atoms): 84 s on one shared H100.", "relaxations with a learned potential, and not DFT, 2 runs (80 to 82 atoms): 1 to 2 s each on one shared H100.", "rev-vdW-DF2 relaxation of a slab in our DFT code, 7 runs (80 to 82 atoms): 40 to 182 s each on 16 vCPUs (AMD EPYC, Intel Xeon).", "rev-vdW-DF2 single point on a slab in our DFT code, with a search for lower electronic states, 5 runs (80 to 82 atoms): 21 to 529 s each on 16 vCPUs (AMD EPYC, Intel Xeon).", "a search for a fragment's poses with the learned potential PET-MAD (66 atoms): 168 s on 16 vCPUs (AMD EPYC).", "a search for a fragment's poses among spectators with the learned potential PET-MAD (82 atoms): 207 s on 16 vCPUs (AMD EPYC).", "r²SCAN+rVV10 single point on a slab in our DFT code, with a search for lower electronic states, 3 runs (80 to 82 atoms): 92 to 229 s each on 16 vCPUs (AMD EPYC, Intel Xeon).", "optB88-vdW single point on a slab in our DFT code, with a search for lower electronic states, 3 runs (80 to 82 atoms): 27 to 38 s each on 16 vCPUs (AMD EPYC).", "RPBE single point on a slab in our DFT code, with a search for lower electronic states, 3 runs (80 to 82 atoms): 16 to 36 s each on 16 vCPUs (AMD EPYC).", "rev-vdW-DF2 force constants of an adsorbate by finite differences in our DFT code (82 atoms): 91 s on 16 vCPUs (AMD EPYC)."]}